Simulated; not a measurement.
{"formula": "Sr2BiI", "space_group": "R-3m", "property": "refractive index and optical absorption", "method": {"name": "r²SCAN+rVV10 by independent particles, moved to HSE06's gap, without excitons, local fields, phonons or spin–orbit coupling", "program": "dft", "known_error": "In our tests on 54 crystals with direct gaps over 1.2 eV, it missed the refractive index measured below the gap by 3% on average, while Abbe numbers were about a quarter too high, and absorption near the edge was often only half the measured."}, "notes": ["If p, d or f levels of Bi and I form a band edge, spin–orbit coupling mixes them, which can shrink the spread between polarisations.", "The onsets share the error of HSE06's gap. In our tests on 56 compounds of Tl, Pb or Bi, HSE06 without spin–orbit coupling missed the measured gap by 0.5 eV on average, and was usually too wide.", "The remaining notes are on the crystal's structure and ground state.", "Without spin–orbit coupling, the gap in r²SCAN+rVV10 of a compound of Pb, Bi or Po can be far wider than the real one, as it is in PbTe and Bi₂Te₃.", "With spin–orbit coupling a gap in r²SCAN+rVV10 is usually too narrow, so it needn't be nearer the real one than the gap without."], "caution": "Some of these results are doubtful; see the notes after them.", "structure": {"cell": {"a": 4.887, "c": 23.36}, "sites": [["Sr", "6c", 0, 0, 0.2613], ["Bi", "3a", 0, 0, 0], ["I", "3b", 0, 0, 0.5]], "relaxed_in": "r²SCAN+rVV10", "starting_structure": "a calculated one, made by putting other elements into a structure from the Materials Project or the Crystallography Open Database and relaxing it with the learned potential PET-OMat"}, "values": {"refractive_index_at_long_wavelengths": 2.58, "electronic_permittivity": 6.65, "refractive_index_at_589_nm": 3.07, "refractive_index_at_589_nm_by_polarisation": {"across c": 3.06, "along c": 3.11}, "birefringence_at_long_wavelengths": 0.05, "birefringence_at_589_nm": 0.044, "abbe_number": null, "onset_of_direct_absorption_at_1_per_μm_eV": 1.68, "onset_above_band_gap_eV": 0.12, "onset_of_direct_absorption_at_10_per_μm_eV": 2.06, "direct_absorption_at_589_nm_per_μm": 11, "efficiency_of_an_ideal_solar_cell_0.5_μm_thick_by_direct_absorption_percent": 27.8}, "ground_state": {"method": "r²SCAN+rVV10", "program": "dft", "energy_above_hull_meV_per_atom": 14, "magnetic_order": "none"}, "notes_on_the_results": {"notes": ["Every transition is moved up by 0.16 eV, which makes the least direct gap 1.58 eV, as in HSE06. The band gap in HSE06 is 1.56 eV, and without phonons nothing is absorbed between the two.", "The transition across r²SCAN+rVV10's least direct gap, at Γ, is allowed: its Kane energy 2|p|²/m is 2.59 eV, as a mean over polarisations (3.9 across c and 0.00 along c). That is summed over the 2 transitions within about 0.03 eV of the lowest.", "Some polarisation reaches 1 per μm at 1.63 eV, and at 1.94 eV all of them do, a spread of 0.31 eV. By axis, it is first reached at 1.63 eV across c and 1.94 eV along c.", "Up to 9 eV, the mean ε₂, smoothed by 0.1 eV, has peaks of 8.6 at 3.5 eV, 5.9 at 6.0 eV and 4.9 at 8.2 eV.", "Light of 589 nm lies above the direct gap, so the index there is the real part of a complex one, which we haven't tested and which can change fast with the wavelength. The mean index doesn't rise from 656 nm to 486, where it is 3.10 and 2.83, so it has no Abbe number.", "Sunlight (AM1.5G) offers 27.0 mA/cm² above the band gap of 1.56 eV, of which a film 500 nm thick on a mirror, with no reflection at its front, absorbs 24.1. With only the radiative loss of a perfect absorber with that gap, a film's efficiency would be 27.8%.", "Spin–orbit coupling, which is left out, narrows the least direct gap by 0.52 eV, and may move the onsets by as much. A solar cell's efficiency could be far from this one.", "The remaining notes are on the crystal's structure and ground state.", "The crystal lies 14 meV per atom above another structure of this formula, one from Alexandria in space group C2/c."]}, "run_times": {"this_property": ["HSE06 single point with band energies (4 atoms, 108 k-points, bands at 2 k-points): 18 s on 16 vCPUs (Intel Xeon).", "r²SCAN+rVV10 single point with independent-particle optics (4 atoms, 108 k-points, 64 bands, k·p interpolation between the k-points): 42 s on 4 vCPUs (Intel Xeon).", "r²SCAN+rVV10 single point with independent-particle optics (4 atoms, 108 k-points, 1 k-point for the optics, 18 empty bands): 21 s on 4 vCPUs (Intel Xeon).", "Together these used 9.0 vCPU-minutes."]}}